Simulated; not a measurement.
{"series": "Guests making the same hops into vacancies of amorphous W₃₆Si₁₄N₅₀, in which only the guest changes", "guest": "Zn", "host": "amorphous W₃₆Si₁₄N₅₀", "what": "One Zn atom on a site of W, hopping into a vacancy of that site's element beside it. A real glass needn't diffuse by vacancies, which can close up, above all when it's warm.", "method": "Plane-wave PAW DFT in our DFT code, in neutral cells at the host's own lattice, with a Gaussian smearing of 0.1 eV and no vibrational terms. r²SCAN relaxed the atoms to about 0.025 eV/Å, and ran climbing-image elastic bands to 0.06, at the one k-point (¼, ¼, ¼) and without the program's default test that a top has only one unstable direction. Its energies are single points with a search for lower electronic states, on a shifted 2×2×2 mesh, with a smooth cutoff centred on 510 eV, and are extrapolated to no smearing. PBEsol and RPBE have the same structures, scaled to the host's volume in that functional, with no relaxation or search of their own, so a very low barrier can come out negative. They start from r²SCAN's state, or for a foreign guest from V to Ni afresh, with a moment on it.", "search": "The learned potential PET-MAD-S 1.6 tried 24 random vacancies, each with up to three of its nearest like atoms. 24 stayed open at both ends of a hop with a barrier, and each took its easiest such hop. r²SCAN ran 12 of them for the host's own atom, and these are among those that it confirmed. So they aren't a fair sample of all its sites, and probably favour that atom over a guest. A guest starts from that atom's band. The potential also relaxed three bowed paths for it, and r²SCAN ran the lowest that went another way, if that was about as low. Other neighbours' hops, and the vacancy's way back round the guest, weren't tried.", "definitions": "The substitution energy is that of exchanging a host atom for the guest, with both elements as reservoirs. It and the binding count from any lower state to which the host relaxed once its atom was put back (host_settled_by_eV). A vacancy's formation energy is against its own element too. The binding is positive where the guest makes the vacancy cheaper to form. The barrier is the path's top over its start. The activation over the host's own atom is the guest's barrier, less that atom's on the same hop and less the binding. An element's reference is its crystal, relaxed in each functional: hexagonal close-packed Zn; body-centred cubic W. A rate is (kT/h) exp(−barrier/kT), with that prefactor assumed, for a guest that is already at the start. It ignores the hop back, and so is no rate of diffusion. Neighbours lie within 0.45 Å of the sum of the two covalent radii. Charges and volumes are Bader's, and are null where the program warned of unstable basins at or beside the guest, and for Be, whose charges proved erratic. Moments are Hirshfeld's, and in a host that is otherwise no magnet a small one on the cell alone may be an artefact. atoms_near lists those within 3.6 Å of the guest, by their x, y and z from it in Å. band is at the one k-point, and gives each image's distance of the guest from its start in Å, and its energy in eV. Of the other bands, an unfinished one was usually stopped as too high, so its top is no saddle, and one to no well ends under 0.05 eV below its top. band's_warnings are the program's own codes. estimated_change_at_a_relaxed_volume_eV comes from the pressures and the bulk modulus, and isn't included in any value.", "lab_check": "This sort of host hasn't been checked. In metallic glasses, changes between guests in the main method's mean activation over the host's own atom missed those in measured activation energies of diffusion by 105% of their size.", "known_errors": "Sites differ, and one guest's barriers in one host scatter by a median 60% of their mean. A missed path leaves a barrier too high. Twice as many bowed paths from another seed moved 48 barriers by a mean of 0.000 eV (0.0% of their mean size). Going from the one k-point to the mesh moved 1309 barriers of voids and vacancies by a mean of 0.05 eV (5% of their mean size), and a 3×3×3 mesh then moved 16 voids' barriers by a mean of 0.02 eV (1% of their mean size). VASP's r²SCAN, on the same structures, differed from 23 barriers by a mean of 0.005 eV (0.5% of their mean size). The test of a top's order left 13 voids' barriers unchanged, 12 of them in metallic glasses. Three more, in trial cells of nitrides, gave no comparison, as the repeat found a lower start. No larger cell was tried.", "the_host": {"cells": "3 periodic cells with no surface, chosen from four or five for a low energy and no strong Bragg peak, though so small a cell can be partly ordered or demixed. Learned potentials quenched them from the melt (NEP89, under 1 GPa, at about 100 K/ps; PET-MAD-S 1.6 at about 200 K/ps), with springs to keep hot anions from pairing. The learned PET-MAD-S 1.6 annealed each briefly and kept whichever of 410 or more local disturbances, swaps of unlike atoms among them, lowered it, and r²SCAN relaxed it to about zero stress. Such a glass can still settle further, and a deposited film can be more porous, less pure or crystalline.", "atoms_in_a_cell": {"N": 56, "Si": 16, "W": 40}, "in_r²SCAN_without_spin": {"density_g_cm3": 10.64, "one_cell's_rough_bulk_modulus_GPa": 210, "states_at_the_Fermi_level_per_eV_and_atom": 0.23}}, "over_the_hops": {"on_W_sites": {"substitution_energy_eV": {"count": 4, "mean": {"r²SCAN": -0.01, "PBEsol": 0.24, "RPBE": 0.11}, "r²SCAN's_range": [-0.34, 0.27], "r²SCAN's_standard_error": 0.14, "methods'_agreement_beyond_0.05_eV": {"on_each_member's_sign": {"agree": 3, "disagree": 0, "too_close_to_tell": 1}, "on_each_pair's_order": {"agree": 5, "disagree": 1}}}, "barrier_eV": {"count": 2, "mean": {"r²SCAN": 0.51, "PBEsol": 0.54, "RPBE": 0.48}, "r²SCAN's_range": [0.3, 0.72], "r²SCAN's_standard_error": 0.21, "methods'_agreement_beyond_0.05_eV": {"on_each_member's_sign": {"agree": 2, "disagree": 0}, "on_each_pair's_order": {"agree": 1, "disagree": 0}}}, "activation_over_the_host's_own_atom_eV": null}}, "hops": [{"hop": 1, "cell": 1, "between_sites_of": "W", "no_barrier": "The guest hardly rests at its start, as its path rises by under 0.05 eV, on the band or in the single points.", "no_binding": "The pair falls from its start with hardly any barrier, so that is no resting place.", "substitution_energy_eV": {"r²SCAN": -0.34, "PBEsol": -0.11, "RPBE": -0.31}, "in_r²SCAN": {"with_no_vacancy": {"distance_from_the_site_Å": 0.2, "neighbours": {"N": {"count": 2, "shortest_Å": 2.13, "mean_Å": 2.18}, "Si": {"count": 1, "shortest_Å": 2.66, "mean_Å": 2.66}, "W": {"count": 4, "shortest_Å": 2.61, "mean_Å": 2.76}}, "charge_e": 0.58, "volume_Å³": 12.6, "moment_μB": 0.0}, "at_the_start": {"neighbours": {"N": {"count": 1, "shortest_Å": 2.25, "mean_Å": 2.25}, "Si": {"count": 1, "shortest_Å": 2.44, "mean_Å": 2.44}, "W": {"count": 4, "shortest_Å": 2.83, "mean_Å": 2.98}}, "charge_e": 0.42, "volume_Å³": 16.3, "moment_μB": 0.0, "atoms_near": "N -0.98 -2.03 0.05; Si 0.44 1.92 1.44; Si 0.53 -0.49 -2.70; W 2.39 -1.02 -1.13; W -2.70 -0.91 0.06; N 2.48 -1.11 0.92; W 0.49 -2.71 -1.17; Si 2.28 1.50 -1.40; N 1.66 1.21 2.47; W -2.27 1.32 1.89; N -2.48 -0.66 2.04; N 0.64 3.22 0.46; N 1.04 2.17 -2.38; N -2.42 -1.29 -2.07; Si 2.90 0.02 2.13"}}}, {"hop": 2, "cell": 1, "between_sites_of": "W", "no_barrier": "From both sites the guest relaxed to within 1 Å of one place, so it makes no hop between them.", "substitution_energy_eV": {"r²SCAN": 0.15, "PBEsol": 0.6, "RPBE": 0.29}, "in_r²SCAN": {"with_no_vacancy": {"distance_from_the_site_Å": 0.2, "neighbours": {"N": {"count": 4, "shortest_Å": 2.01, "mean_Å": 2.1}, "W": {"count": 5, "shortest_Å": 2.83, "mean_Å": 3.07}}, "charge_e": 1.08, "volume_Å³": 10.5, "moment_μB": 0.0}, "at_the_start": {"neighbours": {"N": {"count": 4, "shortest_Å": 1.99, "mean_Å": 2.05}, "W": {"count": 4, "shortest_Å": 3.07, "mean_Å": 3.17}}, "charge_e": 1.2, "volume_Å³": 9.9, "moment_μB": 0.0, "cell's_moment_μB": 0.1, "atoms_near": "N -1.92 0.27 -0.46; N 0.00 -2.03 -0.15; N 0.38 1.28 -1.59; N 1.81 0.77 0.72; N -1.32 -0.07 2.15; Si 2.86 0.32 -0.68; W 0.49 -0.63 2.97; N -1.26 -0.87 -2.69; W -1.40 1.17 -2.53; N 1.81 -1.79 1.83; Si 1.71 2.50 1.06; W -0.20 -2.45 -2.06; W -2.97 0.75 1.15; W 0.34 -3.14 1.27; W 1.72 0.42 -2.92; Si 2.89 -0.38 1.80; N 0.48 2.60 2.21; W -2.90 -1.25 -1.58"}}}, {"hop": 3, "cell": 2, "between_sites_of": "W", "no_binding": "Beside the vacancy the guest led to an arrangement that is lower for the host's own atom too, and that gain would count as binding.", "doubts": ["Some of these results are doubtful; see the notes after them."], "barrier_eV": {"r²SCAN": 0.3, "PBEsol": 0.33, "RPBE": 0.29}, "end_over_start_eV": {"r²SCAN": 0.0, "PBEsol": 0.03, "RPBE": 0.12}, "substitution_energy_eV": {"r²SCAN": 0.27, "PBEsol": 0.44, "RPBE": 0.45}, "log10_of_the_hop's_rate_per_s": {"100 °C": {"r²SCAN": 8.9, "PBEsol": 8.4, "RPBE": 9.0, "spread": 0.6}, "400 °C": {"r²SCAN": 10.9, "PBEsol": 10.7, "RPBE": 11.0, "spread": 0.3}}, "host_settled_by_eV": {"r²SCAN": 0.35}, "in_r²SCAN": {"with_no_vacancy": {"distance_from_the_site_Å": 0.4, "neighbours": {"N": {"count": 3, "shortest_Å": 2.01, "mean_Å": 2.13}, "Si": {"count": 2, "shortest_Å": 2.49, "mean_Å": 2.55}, "W": {"count": 4, "shortest_Å": 2.67, "mean_Å": 2.85}}, "charge_e": 0.69, "volume_Å³": 11.1, "moment_μB": 0.0}, "at_the_start": {"neighbours": {"N": {"count": 2, "shortest_Å": 1.97, "mean_Å": 2.03}, "Si": {"count": 2, "shortest_Å": 2.43, "mean_Å": 2.58}, "W": {"count": 3, "shortest_Å": 2.68, "mean_Å": 2.93}}, "charge_e": null, "moment_μB": 0.0, "atoms_near": "N 1.35 -1.03 0.99; N -0.09 -1.50 -1.44; N 0.18 1.00 -2.20; Si -1.23 1.96 0.75; W -2.46 -0.37 1.00; Si 0.79 -0.57 -2.54; Si -1.74 -1.81 -1.62; W 0.23 2.70 -1.27; N 1.42 1.48 2.22; N -2.24 -2.13 0.07; W 2.70 -1.49 -0.41; W 1.94 2.67 0.77; N 2.54 -0.67 -2.29; W 2.90 0.08 1.96; N -2.62 -0.32 -2.34"}, "at_the_top": {"neighbours": {"N": {"count": 2, "shortest_Å": 1.9, "mean_Å": 2.08}, "Si": {"count": 1, "shortest_Å": 2.3, "mean_Å": 2.3}, "W": {"count": 5, "shortest_Å": 2.71, "mean_Å": 3.0}}, "charge_e": 0.6, "volume_Å³": 13.3, "moment_μB": 0.0, "atoms_near": "N 1.19 -1.43 0.39; N 1.21 1.11 1.56; Si -1.52 1.73 0.05; W -2.59 -0.71 0.34; N -0.19 -1.95 -2.08; N -0.01 0.65 -2.80; W 1.77 2.32 0.15; W 0.07 2.34 -1.89; W 2.78 -0.30 1.33; W 2.48 -1.84 -1.05; Si 0.61 -0.92 -3.10; N -2.40 -2.46 -0.54; N 2.13 2.14 -1.90; W 0.24 2.79 2.22"}, "moving_most_across_the_top": "the guest", "at_the_end": {"neighbours": {"N": {"count": 3, "shortest_Å": 2.03, "mean_Å": 2.12}, "Si": {"count": 1, "shortest_Å": 2.73, "mean_Å": 2.73}, "W": {"count": 6, "shortest_Å": 2.68, "mean_Å": 3.07}}, "charge_e": 0.85, "volume_Å³": 12.2, "moment_μB": 0.0}, "jump_Å": 2.32, "neighbours_left_behind": 4, "other_atoms_that_moved_over_1_Å": [], "band": [[0.0, 0.0], [0.3, 0.15], [0.7, 0.28], [0.9, 0.26], [1.4, 0.18], [1.7, 0.12], [2.0, 0.06], [2.3, -0.03]], "other_bands'_tops_eV": ["0.28"], "moved_with_spin": false, "rise_in_the_cell's_pressure_from_start_to_top_GPa": -0.08, "estimated_change_at_a_relaxed_volume_eV": {"barrier": 0.0}}, "notes_on_the_results": {"doubts": ["The host settled by 0.3 eV around this guest, so its cell is no longer quite the one that other guests met."]}}, {"hop": 4, "cell": 3, "between_sites_of": "W", "no_binding": "Beside the vacancy the guest led to an arrangement that is lower for the host's own atom too, and that gain would count as binding.", "barrier_eV": {"r²SCAN": 0.72, "PBEsol": 0.74, "RPBE": 0.68}, "end_over_start_eV": {"r²SCAN": 0.58, "RPBE": 0.61}, "substitution_energy_eV": {"r²SCAN": -0.12, "PBEsol": 0.04, "RPBE": -0.01}, "log10_of_the_hop's_rate_per_s": {"100 °C": {"r²SCAN": 3.2, "PBEsol": 2.9, "RPBE": 3.7, "spread": 0.8}, "400 °C": {"r²SCAN": 7.8, "PBEsol": 7.6, "RPBE": 8.1, "spread": 0.5}}, "host_settled_by_eV": {"r²SCAN": 0.08}, "in_r²SCAN": {"with_no_vacancy": {"distance_from_the_site_Å": 0.4, "neighbours": {"N": {"count": 2, "shortest_Å": 1.98, "mean_Å": 2.04}, "Si": {"count": 1, "shortest_Å": 2.51, "mean_Å": 2.51}, "W": {"count": 5, "shortest_Å": 2.61, "mean_Å": 2.82}}, "charge_e": 0.55, "volume_Å³": 12.1, "moment_μB": 0.0}, "at_the_start": {"neighbours": {"N": {"count": 3, "shortest_Å": 1.93, "mean_Å": 1.98}, "W": {"count": 3, "shortest_Å": 2.85, "mean_Å": 2.94}}, "charge_e": 1.06, "volume_Å³": 10.4, "moment_μB": 0.0, "cell's_moment_μB": 0.3, "atoms_near": "N 0.25 1.78 0.70; N 1.75 -0.91 0.15; N -0.18 0.12 -2.01; N -0.11 -1.41 2.04; W -2.09 0.62 -1.85; W 1.07 -2.52 0.90; Si -1.22 -2.67 0.15; Si -1.17 2.66 0.58; W -1.72 -0.29 2.54; Si 0.82 -0.94 -2.86; Si 1.73 2.55 0.69; W -3.09 -1.15 -0.12; Si 3.04 -0.89 -0.94; N -2.33 1.84 1.63"}, "at_the_top": {"neighbours": {"N": {"count": 3, "shortest_Å": 1.84, "mean_Å": 1.92}, "W": {"count": 2, "shortest_Å": 2.81, "mean_Å": 2.84}}, "charge_e": 1.16, "volume_Å³": 11.3, "moment_μB": 0.0, "cell's_moment_μB": 0.4, "atoms_near": "N -0.34 1.76 -0.42; N 1.20 -1.18 -0.88; N -0.85 -1.58 0.90; Si 1.13 2.53 -0.41; W 0.40 -2.77 -0.21; N 2.31 1.55 0.38; W -2.41 -0.42 1.50; N 1.18 -0.45 2.70; N -0.78 0.02 -3.04; Si -1.82 2.52 -0.52; Si 2.44 -1.05 -2.04; N -2.95 1.68 0.55; Si -1.86 -2.69 -1.10"}, "moving_most_across_the_top": "the guest", "at_the_end": {"neighbours": {"N": {"count": 4, "shortest_Å": 1.95, "mean_Å": 2.07}, "Si": {"count": 1, "shortest_Å": 2.72, "mean_Å": 2.72}, "W": {"count": 3, "shortest_Å": 2.9, "mean_Å": 3.01}}, "charge_e": 1.17, "volume_Å³": 10.1, "moment_μB": 0.0, "cell's_moment_μB": 0.1}, "jump_Å": 1.99, "neighbours_left_behind": 2, "other_atoms_that_moved_over_1_Å": [], "band": [[0.0, 0.0], [0.2, 0.06], [0.5, 0.35], [1.0, 0.65], [1.3, 0.68], [1.5], [2.0, 0.57]], "moved_with_spin": false, "rise_in_the_cell's_pressure_from_start_to_top_GPa": 0.57, "estimated_change_at_a_relaxed_volume_eV": {"barrier": 0.0}}}], "run_times": ["r²SCAN relaxations and elastic bands in our DFT code, for a hop into a vacancy, 4 runs (111 atoms): 37 to 59 s each on one H200.", "searches for lower electronic states, and single points in r²SCAN, PBEsol and RPBE, in our DFT code, 6 runs (111 to 112 atoms): 36 to 115 s each on one H200.", "a search for paths on the learned potential PET-MAD-S 1.6, 4 runs (111 atoms): 548 to 613 s each on 4 vCPUs (AMD EPYC).", "r²SCAN relaxations and elastic bands in our DFT code, for a hop into a vacancy, 4 runs (111 atoms): 22 to 35 s each on one H100.", "searches for lower electronic states, and single points in r²SCAN, PBEsol and RPBE, in our DFT code, 11 runs (111 to 112 atoms): 29 to 130 s each on one H100.", "r²SCAN relaxations in our DFT code, of a guest on the host's site, 4 runs (112 atoms): 190 to 459 s each on 8 vCPUs (Intel Xeon).", "r²SCAN relaxation of an element's crystal in our DFT code, 2 runs (1 to 2 atoms): 9 s each on 8 vCPUs (AMD EPYC).", "PBEsol relaxation of an element's crystal in our DFT code, 2 runs (1 to 2 atoms): 6 to 7 s each on 8 vCPUs (AMD EPYC).", "RPBE relaxation of an element's crystal in our DFT code, 2 runs (1 to 2 atoms): 7 to 8 s each on 8 vCPUs (AMD EPYC)."]}